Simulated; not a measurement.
{"formula": "PbCuAsS3", "space_group": "Pmn2_1", "property": "the gap in a hybrid that is tuned to an exact condition in this crystal", "method": {"name": "an optimally tuned hybrid, starting from the crystal as relaxed in r²SCAN", "program": "Our DFT code; Quantum ESPRESSO 7.5 and the patched development version 8.0dev_s227 for the tuning; Wannier90 4.0.3", "run_in": "an optimally tuned hybrid with spin–orbit coupling", "in_general": "It is a PBE-based variant of Wing et al.'s hybrid (arXiv:2012.03278). Exact exchange has a share 1/ε∞ at long range. At short range it is tuned until removing an electron from a valence Wannier function costs its level's depth. Elements beyond Ni bring spin–orbit coupling. On 16 simple solids' measured cells, ours missed measured gaps by 0.13 eV on average, 0.4 at worst, allowing for omitted zero-point motion. Quantum ESPRESSO gives the energies, Wannier90 the function, pydefect the images' term and our DFT code the bands. Our own scripts find the share and the function's level and spread, and take spin–orbit coupling and off-mesh edges from a simpler hybrid.", "caveats": ["With r²SCAN's permittivity in place of a hybrid's, this version's gaps lay 0.1 eV under the published method's on average in 16 solids, and 0.3 eV under at most."]}, "notes": ["The crystal as relaxed in r²SCAN was calculated, with no atom moved, in a hybrid based on PBE whose share of exact exchange changes smoothly with the distance between electrons, from one value to another, and is half-way at 1.3 Å. That distance, set by a range parameter of 0.2 per bohr, is held fixed. Quantum ESPRESSO and Wannier90 tuned the share, and our DFT code gave the bands.", "None of the solids behind this hybrid's stated error has an element beyond Ba, so its error here may be larger."], "caution": "Some of these results are doubtful; see the notes after them.", "values": {"band_gap_by_the_optimally_tuned_hybrid_in_eV": 1.36, "excess_of_the_least_direct_gap_over_the_band_gap_by_the_optimally_tuned_hybrid_in_eV": 0.03, "tuned_share_of_exact_exchange_at_short_range_in_%": 23.4, "spread_of_the_Wannier_function_that_it's_tuned_on_in_Å²": 4.09}, "structure": {"cell": {"a": 7.615, "b": 8.148, "c": 8.954}, "sites": [["Pb", "2a", 0, 0.0485, 0], ["Pb", "2a", 0, 0.419, 0.308], ["Cu", "4b", 0.239, 0.226, 0.7304], ["As", "2a", 0, -0.0002, 0.4667], ["As", "2a", 0, 0.5671, 0.8814], ["S", "2a", 0, 0.2472, 0.5828], ["S", "2a", 0, 0.7177, 0.1], ["S", "4b", 0.2249, 0.0467, 0.3039], ["S", "4b", 0.2279, 0.3953, 0.9373]], "relaxed_in": "r²SCAN", "starting_structure": "a measured one from the Crystallography Open Database"}, "notes_on_the_results": {"notes": ["At long range the share is 11.9%, the inverse of the electronic permittivity, which by perturbation theory in r²SCAN is 8.40, the mean of the principal values 8.07, 8.54 and 8.59.", "The share at short range was tuned on a Wannier function of the topmost isolated valence bands (14 per formula unit). Of the functions nearest to S, which make up 67% of the levels near the valence top, it had the highest mean level in a first trial. Its centre is at S, and its spread is 4.09 Å². The functions nearest to Cu make up 33%, and tuning on one of them could move the gap by a few tenths of an eV or more.", "In exact theory, taking an electron out of the highest filled level costs just that level's depth. A solid's bands are too spread out to show whether a hybrid obeys this, so it is asked of the function. In a cell of 48 atoms, with 0.24 eV added for the hole's periodic images, taking the electron out cost 0.04 eV more than the depth at a share of 21%, and 0.03 eV less than the depth at a share of 25%. A straight line through those gives the tuned share, 23.4%. An error of a tenth in the images' term would move that by 1.4 points.", "Band gap in the tuned hybrid, with spin–orbit coupling: 1.36 eV, indirect, from Γ to a point near k = (0, 0.18, 0). At their nearest, the two edges' k-points lie 0.14 Å⁻¹ apart. The least direct gap is 1.40 eV, at a point near k = (0, 0.18, 0). Without the coupling the band gap is 1.83 eV, and direct. The change that the coupling makes was found on a coarser k-mesh. Here k is in the reciprocal axes of the conventional cell."]}, "run_times": {"this_calculation": ["Our DFT code, r²SCAN DFPT permittivity and Born charges with their ground state (24 atoms, 54 k-points, 360-point k-mesh for the field's response in a reduced basis): 10 min on 32 vCPUs (AMD EPYC).", "pydefect, image-charge correction: 2 s on 4 vCPUs (Intel Xeon).", "Our DFT code, PBE-based global hybrid single point with band energies (24 atoms, 36 k-points, bands at 11 k-points): 5.6 min on 32 vCPUs (AMD EPYC).", "Our DFT code, PBE-based global hybrid single point with band energies (24 atoms, 8 k-points, bands at 9 k-points): 4.7 min on 16 vCPUs (Intel Xeon).", "Our DFT code, range-separated hybrid single point (24 atoms, 36 k-points): 1.8 min on 32 vCPUs (AMD EPYC).", "Our DFT code, range-separated hybrid single point (24 atoms, 8 k-points): 2.4 min on 16 vCPUs (Intel Xeon).", "Our DFT code, r²SCAN+SOC single point with band energies (24 atoms, 3×3×3 k-mesh, with a search for the band edges over many further k-points): 18 min on 16 vCPUs (AMD EPYC).", "Our DFT code, PBE-based global hybrid+SOC single point with band energies (24 atoms, 8 k-points, bands at 1 k-point): 7.0 min on 32 vCPUs (AMD EPYC)."]}}